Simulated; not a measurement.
{"formula": "Rb2MnNp3S8", "space_group": "R3m", "property": "band gap", "method": {"name": "HSE06, without phonons or spin–orbit coupling", "program": "dft", "known_error": "We have no test on such magnets, and in our tests on four magnetic dioxides of actinides HSE06 missed the measured gap by 0.3 eV on average."}, "notes": ["Whether the gap is direct is judged in the zone of the magnetic cell, which is twice as large as the crystal's primitive cell and folds its bands.", "Spin–orbit coupling, which is left out, splits a partly filled f shell, and may change this gap markedly.", "The remaining notes are on the crystal's structure and ground state.", "A partly filled 5f shell has several states in r²SCAN, and a calculation can end in one that is up to 0.1 eV per atom above the lowest, with another gap and another ranking of the magnetic orders.", "The ground state's moments on neptunium are the spins alone, without the orbital moments that spin–orbit coupling brings. The real moments on neptunium, and their order, may be quite different, or they may vanish.", "r²SCAN puts the filled 5f levels of neptunium too high and the empty ones too low, so the real gap may be much wider than r²SCAN's.", "r²SCAN+rVV10 can choose the wrong magnetic order, or give one to a crystal that really has none."], "caution": "The crystal's structure or ground state is in some doubt; see the notes after the results.", "values": {"band_gap_eV": 2.12, "gap_type": "indirect, but nearly direct", "least_direct_gap_eV": 2.13, "band_gap_with_spin_orbit_eV": null}, "structure": {"cell": {"a": 7.903, "c": 24.299}, "sites": [["Rb", "3a", 0, 0, 0], ["Rb", "3a", 0, 0, 0.3498], ["Mn", "3a", 0, 0, 0.5084], ["Np", "9b", 0.165, 0.835, 0.8323], ["S", "3a", 0, 0, 0.2231], ["S", "3a", 0, 0, 0.771], ["S", "9b", 0.1671, 0.8329, 0.5593], ["S", "9b", 0.1676, 0.8324, 0.1087]], "relaxed_in": "r²SCAN+rVV10", "starting_structure": "a calculated one from the Alexandria database"}, "ground_state": {"method": "r²SCAN+rVV10", "program": "dft", "energy_above_hull_meV_per_atom": 78, "band_gap_eV": 0.91, "band_gap_with_spin_orbit_eV": 0.86, "magnetic_order": "antiferromagnetic"}, "notes_on_the_results": {"notes": ["HSE06 with spin–orbit coupling isn't set up here for magnets. The change that the coupling makes in r²SCAN+rVV10 would leave a gap of 2.08 eV, but what it does to this partly filled shell there needn't hold in HSE06.", "The remaining notes are on the crystal's structure and ground state.", "In its magnetic order, a distortion shifts atoms by up to 0.01 Å, which is averaged out in the structure that is given."]}, "run_times": {"this_property": ["HSE06 single point with band energies, 2 runs (28 atoms, 12 k-points, bands at 7 k-points, spin-polarised): 25 to 41 min each on 32 vCPUs (Intel Xeon).", "PBEsol+U single point, 2 runs (28 atoms, 4 k-points, spin-polarised): 40 s to 5.9 min each on 4 vCPUs (Intel Xeon).", "PBEsol+U search for the lowest filling of the orbitals (28 atoms, 4 k-points, spin-polarised, light settings): 3.3 min on 4 vCPUs (Intel Xeon).", "Together these used 36 vCPU-hours."]}}